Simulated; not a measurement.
{"formula": "SrAgBiSe3", "space_group": "P2_1/m", "property": "infrared spectrum", "method": {"name": "r²SCAN+rVV10, from the harmonic vibrations at Γ and the Born charges, with the response to a field in r²SCAN", "program": "dft", "known_error": "In our tests of r²SCAN on 200 measured infrared and Raman lines of 41 crystals, half of the frequencies were within 1.6% and nine in ten within 7%, soft ones worst, but no intensity was compared with a measurement."}, "notes": ["By symmetry, the optical modes are 12Ag + 6Bg, seen in Raman spectra alone; and 5Au + 10Bu, seen in infrared spectra alone.", "Only a few kinds of bond are examined in naming a mode's motion, so it may also stretch others.", "The lines are at their harmonic, transverse frequencies. Stability away from Γ wasn't calculated. Intensities are areas, averaged over directions and for a mole of the formula as it's written. A relative one has the largest as 100, and is null where symmetry forbids the line. Brackets give the direction of the field that is absorbed. Only the main shares of the kinetic energy are given.", "The values leave out spin–orbit coupling.", "The remaining notes are on the crystal's structure and ground state.", "r²SCAN+rVV10 puts Cu's and Ag's filled d levels too high, so such a compound's gap is typically 0.6 to 1.1 eV too narrow, and can close.", "With spin–orbit coupling a gap in r²SCAN+rVV10 is usually too narrow, so it needn't be nearer the real one than the gap without."], "values": {"infrared_active_lines": 15, "strongest_line_cm-1": 105, "its_intensity_km_per_mol": 407, "total_intensity_km_per_mol": 1748, "highest_polar_longitudinal_frequency_cm-1": 184, "lines": [{"frequency_cm-1": 34, "symmetry": "Bu (⊥ b)", "relative_intensity": 0, "raman_active": false, "kinetic_energy": "Ag 48%, Se 32%"}, {"frequency_cm-1": 36, "symmetry": "Ag", "relative_intensity": null, "raman_active": true, "kinetic_energy": "Bi 57%, Sr 20%, Se 18%"}, {"frequency_cm-1": 42, "symmetry": "Bg", "relative_intensity": null, "raman_active": true, "kinetic_energy": "Bi 89%"}, {"frequency_cm-1": 43, "symmetry": "Au (∥ b)", "relative_intensity": 0, "raman_active": false, "kinetic_energy": "Ag 57%, Bi 22%, Se 20%"}, {"frequency_cm-1": 56, "symmetry": "Ag", "relative_intensity": null, "raman_active": true, "kinetic_energy": "Bi 33%, Se 26%, Sr 24%"}, {"frequency_cm-1": 59, "symmetry": "Au (∥ b)", "relative_intensity": 80, "raman_active": false, "kinetic_energy": "Bi 44%, Se 33%, Sr 17%", "motion": "stretches Bi–Se"}, {"frequency_cm-1": 66, "symmetry": "Bg", "relative_intensity": null, "raman_active": true, "kinetic_energy": "Sr 44%, Se 40%"}, {"frequency_cm-1": 67, "symmetry": "Bu (⊥ b)", "relative_intensity": 0, "raman_active": false, "kinetic_energy": "Ag 57%, Bi 23%, Se 18%"}, {"frequency_cm-1": 71, "symmetry": "Ag", "relative_intensity": null, "raman_active": true, "kinetic_energy": "Ag 60%, Bi 30%"}, {"frequency_cm-1": 74, "symmetry": "Bu (⊥ b)", "relative_intensity": 37, "raman_active": false, "kinetic_energy": "Se 36%, Bi 34%, Sr 21%"}, {"frequency_cm-1": 93, "symmetry": "Ag", "relative_intensity": null, "raman_active": true, "kinetic_energy": "Ag 43%, Se 41%"}, {"frequency_cm-1": 95, "symmetry": "Bg", "relative_intensity": null, "raman_active": true, "kinetic_energy": "Se 54%, Ag 33%"}, {"frequency_cm-1": 98, "symmetry": "Au (∥ b)", "relative_intensity": 26, "raman_active": false, "kinetic_energy": "Se 60%, Sr 23%, Ag 16%", "motion": "stretches Ag–Se"}, {"frequency_cm-1": 101, "symmetry": "Ag", "relative_intensity": null, "raman_active": true, "kinetic_energy": "Sr 47%, Ag 35%"}, {"frequency_cm-1": 105, "symmetry": "Bu (⊥ b)", "relative_intensity": 100, "raman_active": false, "kinetic_energy": "Sr 48%, Se 42%"}, {"frequency_cm-1": 109, "symmetry": "Ag", "relative_intensity": null, "raman_active": true, "kinetic_energy": "Se 80%", "motion": "stretches Bi–Se"}, {"frequency_cm-1": 110, "symmetry": "Bu (⊥ b)", "relative_intensity": 77, "raman_active": false, "kinetic_energy": "Sr 72%, Se 26%"}, {"frequency_cm-1": 112, "symmetry": "Bg", "relative_intensity": null, "raman_active": true, "kinetic_energy": "Se 53%, Sr 31%"}, {"frequency_cm-1": 116, "symmetry": "Ag", "relative_intensity": null, "raman_active": true, "kinetic_energy": "Sr 59%, Se 27%"}, {"frequency_cm-1": 116, "symmetry": "Au (∥ b)", "relative_intensity": 61, "raman_active": false, "kinetic_energy": "Se 55%, Sr 41%"}, {"frequency_cm-1": 130, "symmetry": "Bu (⊥ b)", "relative_intensity": 7, "raman_active": false, "kinetic_energy": "Se 59%, Bi 21%, Ag 19%", "motion": "stretches Ag–Se and Bi–Se"}, {"frequency_cm-1": 134, "symmetry": "Au (∥ b)", "relative_intensity": 14, "raman_active": false, "kinetic_energy": "Se 94%", "motion": "stretches Bi–Se"}, {"frequency_cm-1": 136, "symmetry": "Ag", "relative_intensity": null, "raman_active": true, "kinetic_energy": "Se 71%", "motion": "stretches Ag–Se and Bi–Se"}, {"frequency_cm-1": 136, "symmetry": "Bu (⊥ b)", "relative_intensity": 1, "raman_active": false, "kinetic_energy": "Se 83%"}, {"frequency_cm-1": 136, "symmetry": "Bg", "relative_intensity": null, "raman_active": true, "kinetic_energy": "Se 95%", "motion": "stretches Bi–Se"}, {"frequency_cm-1": 142, "symmetry": "Ag", "relative_intensity": null, "raman_active": true, "kinetic_energy": "Se 78%, Sr 19%", "motion": "stretches Bi–Se"}, {"frequency_cm-1": 144, "symmetry": "Bg", "relative_intensity": null, "raman_active": true, "kinetic_energy": "Se 50%, Ag 43%", "motion": "stretches Ag–Se"}, {"frequency_cm-1": 146, "symmetry": "Ag", "relative_intensity": null, "raman_active": true, "kinetic_energy": "Se 81%", "motion": "stretches Ag–Se"}, {"frequency_cm-1": 149, "symmetry": "Bu (⊥ b)", "relative_intensity": 18, "raman_active": false, "kinetic_energy": "Se 61%, Bi 18%, Ag 16%", "motion": "stretches Bi–Se and Ag–Se"}, {"frequency_cm-1": 155, "symmetry": "Ag", "relative_intensity": null, "raman_active": true, "kinetic_energy": "Se 74%", "motion": "stretches Bi–Se and Ag–Se"}, {"frequency_cm-1": 157, "symmetry": "Bu (⊥ b)", "relative_intensity": 0, "raman_active": false, "kinetic_energy": "Se 83%", "motion": "stretches Bi–Se"}, {"frequency_cm-1": 159, "symmetry": "Bu (⊥ b)", "relative_intensity": 8, "raman_active": false, "kinetic_energy": "Se 86%", "motion": "stretches Bi–Se"}, {"frequency_cm-1": 166, "symmetry": "Ag", "relative_intensity": null, "raman_active": true, "kinetic_energy": "Se 90%", "motion": "stretches Bi–Se"}]}, "structure": {"cell": {"a": 8.529, "b": 4.209, "c": 9.273, "beta": 103.56}, "sites": [["Ag", "2e", 0.0853, 0.25, 0.0844], ["Sr", "2e", 0.1922, 0.25, 0.746], ["Bi", "2e", 0.6749, 0.25, 0.6599], ["Se", "2e", 0.0954, 0.25, 0.3795], ["Se", "2e", 0.5682, 0.25, 0.34], ["Se", "2e", 0.7475, 0.25, 0.9915]], "relaxed_in": "r²SCAN+rVV10", "starting_structure": "a calculated one from the Alexandria database"}, "ground_state": {"method": "r²SCAN+rVV10", "program": "dft", "energy_above_hull_meV_per_atom": 31, "magnetic_order": "none"}, "notes_on_the_results": {"notes": ["The Born charges, as means over directions and each element's atoms, are 0.84 for Ag, 3.06 for Sr, 4.89 for Bi and −2.93 for Se. A line's dipole needn't follow from the mean Born charges, since their principal values run from 0.48 to 1.04 for Ag, from 2.61 to 3.78 for Sr, from 2.66 to 6.39 for Bi and from −4.01 to −1.57 for Se."]}, "run_times": {"this_property": ["r²SCAN+rVV10 finite-difference Γ-point phonons with their ground state (12 atoms, 72 k-points): 1.9 min on 16 vCPUs (AMD EPYC).", "r²SCAN DFPT permittivity and Born charges with their ground state (12 atoms, 72 k-points, further k-points of its own for the field's response): 68 s on 16 vCPUs (AMD EPYC).", "Together these used 48 vCPU-minutes."]}}